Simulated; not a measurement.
{"formula": "KCaBeF5", "space_group": "C2/c", "property": "spin–orbit splittings at the band edges", "method": {"name": "r²SCAN with spin–orbit coupling", "program": "dft", "known_error": "In our tests on 11 semiconductors with no atom heavier than tellurium, r²SCAN's split-off energies were typically 5% under the measured ones (in Carrier and Wei, arXiv:cond-mat/0403409), while its gaps are usually too narrow, and its spin splittings have had only one test against measurement (Sakano et al., arXiv:1205.3005)."}, "notes": ["The bands, and so the gap, were made self-consistent with spin–orbit coupling, with no atom moved.", "The crystal has an inversion, which with time reversal keeps every level twofold, so no band's spins are split.", "Coordinates of k are in the reciprocal axes of the conventional cell.", "The remaining notes are on the crystal's structure and ground state.", "The gap of a halide in r²SCAN is typically 25 to 35% too narrow, by our tests."], "structure": {"cell": {"a": 7.037, "b": 9.499, "c": 7.9, "beta": 113.31}, "sites": [["K", "4e", 0, 0.3452, 0.25], ["Ca", "4a", 0, 0, 0], ["Be", "4e", 0, 0.6883, 0.25], ["F", "4e", 0, 0.087, 0.25], ["F", "8f", 0.0957, 0.2154, 0.6425], ["F", "8f", 0.1672, 0.4102, 0.8903]], "relaxed_in": "r²SCAN", "starting_structure": "a calculated one from the Alexandria database"}, "values": {"r²SCAN_gap_without_the_coupling_eV": 7.75, "r²SCAN_gap_with_the_coupling_eV": 7.74, "valence_top_at": "near k = (0.46, 0.29, −0.17)", "conduction_bottom_at": "Γ", "valence_spin_splitting_meV": 0, "valence_spin_splitting_coefficient_α_eV_Å": 0, "conduction_spin_splitting_meV": 0, "conduction_spin_splitting_coefficient_α_eV_Å": 0}, "ground_state": {"method": "r²SCAN", "program": "dft", "energy_above_hull_meV_per_atom": 64, "magnetic_order": "none"}, "notes_on_the_results": {"notes": ["Without the coupling, neither edge is a threefold level that lies clear of the other bands, so no split-off energy is given."]}, "run_times": {"this_property": ["r²SCAN+SOC single point with band energies (16 atoms, 45 k-points, with a search for the band edges over many further k-points): 23 s on 16 vCPUs (Intel Xeon)."]}}